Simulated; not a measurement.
{"formula": "Ge4SeS3", "space_group": "P-1", "property": "a dopant's or impurity's charge states, levels and formation energy", "of": {"defect": "Nb on Ge's site", "site": ["Ge", "2i", 0.3783, 0.2491, 0.8775]}, "series": ["Guests on Ge's site in Ge4SeS3 (P-1)", "Nb on Ge's site in different crystals"], "results": {"r²SCAN+rVV10": {"method": {"name": "r²SCAN+rVV10 supercell at one k-point, searched from several starting structures in PBEsol, corrected for its size, and set against HSE06's band edges, with the energies of the states that are stable or nearly so from a larger supercell of 144 atoms at four k-points", "program": "VASP 6.6.1 for the supercells and the alignment of the band edges, and our DFT code for the host's permittivities, gap in HSE06 and competing phases, with our own scripts for the search, the relaxations and the size correction", "known_error": "As it's run here, against 33 measured levels of 4d and 5d metals on a site (21 in Si or Ge), this method was 0.18 eV off on average, or 14% of the gap (35% at worst), and mostly too high, where guessing mid-gap is 26% off. Any that it didn't find in the gap (5) count as at its edge. That passed our mark. The tests of the method as it's run here weren't blind: the calculation, and our rules for which values count, were refined after results on those cases had been seen, though nothing was fitted to them. Formation energies were checked only for 8 interstitial 3d metals in Si, and were 0.43 eV (16%) from measured ones on average, and mostly too low.", "formation_energies": "They are VASP's, all shifted by under 0.01 eV, which is our DFT code's difference from it on single points at a charge of 0, each with its own elements. That is because VASP's PAW files here are lighter."}, "values": {"host_band_gap_in_HSE06_eV": 1.62, "stable_charges": [2, 1, 0, -1, -2], "transition_levels": [{"charges": "+2/+1", "above_valence_band_eV": 0.1, "below_conduction_band_eV": 1.51}, {"charges": "+1/0", "above_valence_band_eV": 0.46, "below_conduction_band_eV": 1.15}, {"charges": "0/-1", "above_valence_band_eV": 1.2, "below_conduction_band_eV": 0.42}, {"charges": "-1/-2", "above_valence_band_eV": 1.44, "below_conduction_band_eV": 0.17}], "formation_energy_with_fermi_level_at_valence_band_top_eV": {"+3": 1.97, "+2": 1.78, "+1": 1.88, "0": 2.35, "-1": 3.55, "-2": 4.99, "-3": 6.7}, "formation_energy_with_fermi_level_in_mid_gap_eV": 2.35, "growth_for_these_energies": {"favours_the_defect": "most", "chemical_potentials_from_elements_at_0_K_eV": {"Nb": -2.6, "Ge": 0.0}, "in_equilibrium_with": ["the phases into which the crystal would decompose, in its place", "elemental Ge", "solid GeS₂ from the Materials Project", "solid GeNb₃S₆ from the Materials Project"]}, "unpaired_electrons": {"+2": 1, "+1": 2, "0": 3, "-1": 2, "-2": 1}}, "bader_charges": {"method": "Bader's partition of r²SCAN+rVV10's density in our DFT code, on VASP's structures and spins, in units of e. They are usually much smaller than formal charges.", "by_the_cell's_charge": {"+2": {"guest": 1.71, "atom_that_it_replaces": 0.86, "nearest_neighbours": [{"element": "Ge", "count": 2, "mean_charge": 0.8, "in_the_perfect_crystal": 0.83}, {"element": "S", "count": 5, "mean_charge": -0.87, "in_the_perfect_crystal": -0.86}]}, "+1": {"guest": 1.54, "atom_that_it_replaces": 0.86, "nearest_neighbours": [{"element": "Ge", "count": 2, "mean_charge": 0.76, "in_the_perfect_crystal": 0.83}, {"element": "S", "count": 4, "mean_charge": -0.9, "in_the_perfect_crystal": -0.86}]}, "0": {"guest": 1.35, "atom_that_it_replaces": 0.86, "nearest_neighbours": [{"element": "Ge", "count": 2, "mean_charge": 0.71, "in_the_perfect_crystal": 0.83}, {"element": "S", "count": 4, "mean_charge": -0.93, "in_the_perfect_crystal": -0.86}]}, "−1": {"guest": 1.29, "atom_that_it_replaces": 0.86, "nearest_neighbours": [{"element": "Ge", "count": 2, "mean_charge": 0.57, "in_the_perfect_crystal": 0.83}, {"element": "S", "count": 4, "mean_charge": -0.94, "in_the_perfect_crystal": -0.86}]}, "−2": {"guest": 1.24, "atom_that_it_replaces": 0.86, "nearest_neighbours": [{"element": "Ge", "count": 2, "mean_charge": 0.45, "in_the_perfect_crystal": 0.83}, {"element": "S", "count": 4, "mean_charge": -0.95, "in_the_perfect_crystal": -0.86}]}}}, "second_code": {"method": "Our DFT code repeated the stable states in r²SCAN+rVV10 as single points on VASP's structures and spins, with its own PAW files and its own energies of the elements. It then searched each for a lower electronic state, with the spin free and the atoms held. The structures, the band edges, any change in a larger supercell and any hydrogen-like estimate are taken from the first calculation, so those aren't checked.", "levels_above_valence_band": {"(+2/+1)": {"VASP_eV": 0.1, "dft_eV": 0.09, "difference_as_percent_of_the_gap": -0.9}, "(+1/0)": {"VASP_eV": 0.46, "dft_eV": 0.47, "difference_as_percent_of_the_gap": 0.1}, "(0/−1)": {"VASP_eV": 1.2, "dft_eV": 1.22, "difference_as_percent_of_the_gap": 1.2}, "(−1/−2)": {"VASP_eV": 1.44, "dft_eV": 1.46, "difference_as_percent_of_the_gap": 0.7}}, "formation_energy_from_the_elements_in_mid_gap": {"VASP_eV": -0.25, "dft_eV": -0.25, "difference_as_percent": 0.4}, "search_by_charge": {"+2": "It found no state more than 0.05 eV lower.", "+1": "It found no state more than 0.05 eV lower.", "0": "It found no state more than 0.05 eV lower.", "−1": "It found no state more than 0.05 eV lower.", "−2": "It found no state more than 0.05 eV lower."}}}, "HSE06": {"method": {"name": "HSE06 supercell at one k-point, with the atoms relaxed from where r²SCAN+rVV10 left them after a search in PBEsol, and corrected for its size, with r²SCAN+rVV10's changes of energy in a larger supercell of 144 atoms at four k-points", "program": "Our DFT code, after the semilocal runs in VASP 6.6.1, with our own scripts for the search, the relaxations and the size correction", "known_error": "As it's run here, against 33 measured levels of 4d and 5d metals on a site (21 in Si or Ge), this method was 0.12 eV off on average, or 10% of the gap (32% at worst), and mostly too high, where guessing mid-gap is 26% off. Any that it didn't find in the gap (6) count as at its edge. That passed our mark. The tests of the method as it's run here weren't blind: the calculation, and our rules for which values count, were refined after results on those cases had been seen, though nothing was fitted to them."}, "values": {"host_band_gap_eV": 1.64, "stable_charges": [2, 1, 0, -1, -2], "transition_levels": [{"charges": "+2/+1", "above_valence_band_eV": 0.05, "below_conduction_band_eV": 1.59}, {"charges": "+1/0", "above_valence_band_eV": 0.49, "below_conduction_band_eV": 1.15}, {"charges": "0/-1", "above_valence_band_eV": 1.34, "below_conduction_band_eV": 0.3}, {"charges": "-1/-2", "above_valence_band_eV": 1.59, "below_conduction_band_eV": 0.05}]}}, "DD-RSH-CAM": {"method": {"name": "DD-RSH-CAM supercell at one k-point, with the atoms relaxed from where r²SCAN+rVV10 left them after a search in PBEsol, and corrected for its size, with r²SCAN+rVV10's changes of energy in a larger supercell of 144 atoms at four k-points", "program": "Our DFT code, after the semilocal runs in VASP 6.6.1, with our own scripts for the search, the relaxations and the size correction", "known_error": "As it's run here, against 31 measured levels of 4d and 5d metals on a site (21 in Si or Ge), this method was 0.17 eV off on average, or 13% of the gap (32% at worst), and mostly too high, where guessing mid-gap is 25% off. Any that it didn't find in the gap (6) count as at its edge. That passed our mark. It gave no value for 2 more. The tests of the method as it's run here weren't blind: the calculation, and our rules for which values count, were refined after results on those cases had been seen, though nothing was fitted to them."}, "values": {"host_band_gap_eV": 1.57, "stable_charges": [2, 1, 0, -1], "transition_levels": [{"charges": "+2/+1", "above_valence_band_eV": 0.03, "below_conduction_band_eV": 1.54}, {"charges": "+1/0", "above_valence_band_eV": 0.47, "below_conduction_band_eV": 1.1}, {"charges": "0/-1", "above_valence_band_eV": 1.32, "below_conduction_band_eV": 0.25}]}}}, "formation_energy_from_the_elements_in_mid_gap": {"about": "The guest comes from its element at 0 K, and any atom that it replaces returns to its own, so no compound limits their chemical potentials. The Fermi level is in the middle of HSE06's gap, and each method has its own lowest charge there. The elements have r²SCAN's structures and magnetic orders in each method, but for weak moments and moves worth under 0.05 eV, and any change that r²SCAN found in a larger supercell is added in each. Unless it's noted otherwise, the r²SCAN and rev-vdW-DF2 values are VASP's, shifted by our DFT code's difference from it on single points in r²SCAN. The HSE06 value comes from the same code and supercells as its levels, with no dispersion forces. The rev-vdW-DF2 value comes from single points in VASP on r²SCAN's structures and spins, at each charge within 0.5 eV of the lowest in r²SCAN. HSE06's and rev-vdW-DF2's formation energies haven't been checked against measurements. HSE06's value rests on elemental Nb, and a hybrid is poorly suited to a metal with partly filled d bands.", "r²SCAN+rVV10": {"program": "VASP, shifted towards our DFT code", "charge": 0, "energy_eV": -0.25}, "HSE06": {"program": "our DFT code", "charge": 0, "energy_eV": -0.41, "by_charge_with_fermi_level_at_valence_band_top_eV": {"+2": -0.95, "+1": -0.9, "0": -0.41, "−1": 0.93, "−2": 2.52}}, "rev-vdW-DF2": {"program": "VASP, shifted towards our DFT code", "charge": 0, "energy_eV": 0.57}, "agreement": {"on_the_sign": "they disagree", "spread_eV": 0.98, "spread_as_percent_of_the_mean_size": 239}}, "explaining_quantities": {"about": "These are for the first supercell, and the charges that came out stable, except those whose energy is only an estimate. Each functional relaxes from the last one's structure, and stops once it's predicted to gain under 8 meV more (16 in r²SCAN, after its first step), so distances may be a few hundredths of an Å off its own minimum, or still the last one's. One k-point can split bonds that should be equal, by as much as 6% for a soft centre in a narrow gap, and so a splitting of that size doesn't show a real distortion. A guest's move off its site may be false too. Orbitals are Kohn–Sham ones at the supercell's one k-point, which misses the band edges, and count from that functional's own valence-band top with no correction for the cell's charge, so they aren't transition levels. The nearest atoms needn't all be bonded.", "host_band_edges_on_r²SCAN+rVV10's_structure_with_the_mean_potentials_aligned": {"r²SCAN+rVV10": {"valence_band_top_eV": 0.0, "conduction_band_bottom_eV": 1.24}, "HSE06": {"valence_band_top_eV": -0.19, "conduction_band_bottom_eV": 1.43}}, "host_static_permittivity_in_r²SCAN_principal_values": [16.8, 17.2, 20.9], "r²SCAN+rVV10": {"moments_and_shares": "within VASP's atomic spheres", "nearest_atoms_of_the_replaced_atom_Å": {"S": [2.44, 2.44, 2.45]}, "by_charge": {"+2": {"nearest_atoms_Å": {"S": [2.48, 2.53, 2.55, 2.79, 2.86], "Ge": [2.94, 3.0]}, "guest_off_its_site_Å": 0.45, "largest_move_of_a_host_atom_Å": 0.43, "the_cell's_moment_μB": 1, "moment_on_the_guest_μB": 0.79, "highest_filled_orbital": {"eV": -0.23, "percent_on_the_guest": 26}, "lowest_empty_orbital": {"eV": 0.46, "percent_on_the_guest": 60}}, "+1": {"nearest_atoms_Å": {"S": [2.5, 2.54, 2.57, 2.67], "Ge": [2.92, 3.0]}, "guest_off_its_site_Å": 0.54, "largest_move_of_a_host_atom_Å": 0.43, "the_cell's_moment_μB": 2, "moment_on_the_guest_μB": 1.36, "highest_filled_orbital": {"eV": 0.02, "percent_on_the_guest": 62}, "lowest_empty_orbital": {"eV": 0.74, "percent_on_the_guest": 60}}, "0": {"nearest_atoms_Å": {"S": [2.53, 2.53, 2.57, 2.62], "Ge": [2.87, 2.89]}, "guest_off_its_site_Å": 0.78, "largest_move_of_a_host_atom_Å": 0.63, "the_cell's_moment_μB": 3, "moment_on_the_guest_μB": 1.73, "highest_filled_orbital": {"eV": 0.3, "percent_on_the_guest": 62}, "lowest_empty_orbital": {"eV": 1.21, "percent_on_the_guest": 16}}, "-1": {"nearest_atoms_Å": {"S": [2.52, 2.52, 2.56, 2.63], "Ge": [2.7, 2.71]}, "guest_off_its_site_Å": 0.82, "largest_move_of_a_host_atom_Å": 0.66, "the_cell's_moment_μB": 2, "moment_on_the_guest_μB": 1.33, "highest_filled_orbital": {"percent_on_the_guest": 28}, "lowest_empty_orbital": {"eV": 1.26, "percent_on_the_guest": 21}}, "-2": {"nearest_atoms_Å": {"S": [2.51, 2.51, 2.52, 2.64], "Ge": [2.55, 2.62]}, "guest_off_its_site_Å": 0.84, "largest_move_of_a_host_atom_Å": 0.65, "the_cell's_moment_μB": 1, "moment_on_the_guest_μB": 0.74, "highest_filled_orbital": {"eV": 0.81, "percent_on_the_guest": 45}, "lowest_empty_orbital": {"eV": 1.33, "percent_on_the_guest": 25}}}}, "HSE06": {"moments_and_shares": "Hirshfeld's and Voronoi's, in our DFT code", "nearest_atoms_of_the_replaced_atom_Å": {"S": [2.43, 2.44, 2.44]}, "by_charge": {"+2": {"nearest_atoms_Å": {"S": [2.46, 2.51, 2.51, 2.77, 2.84], "Ge": [2.93, 2.98]}, "guest_off_its_site_Å": 0.47, "largest_move_of_a_host_atom_Å": 0.44, "the_cell's_moment_μB": 1, "moment_on_the_guest_μB": 0.87, "highest_filled_orbital": {"eV": -0.27, "percent_on_the_guest": 4}, "lowest_empty_orbital": {"eV": 0.94, "percent_on_the_guest": 46}}, "+1": {"nearest_atoms_Å": {"S": [2.49, 2.52, 2.54, 2.64], "Ge": [2.92, 3.01]}, "guest_off_its_site_Å": 0.56, "largest_move_of_a_host_atom_Å": 0.47, "the_cell's_moment_μB": 2, "moment_on_the_guest_μB": 1.57, "highest_filled_orbital": {"eV": -0.13, "percent_on_the_guest": 36}, "lowest_empty_orbital": {"eV": 1.22, "percent_on_the_guest": 43}}, "0": {"nearest_atoms_Å": {"S": [2.52, 2.53, 2.56, 2.63], "Ge": [2.88, 2.88]}, "guest_off_its_site_Å": 0.78, "largest_move_of_a_host_atom_Å": 0.61, "the_cell's_moment_μB": 3, "moment_on_the_guest_μB": 2.1, "highest_filled_orbital": {"eV": 0.23, "percent_on_the_guest": 46}, "lowest_empty_orbital": {"eV": 1.64, "percent_on_the_guest": 8}}, "-1": {"nearest_atoms_Å": {"S": [2.51, 2.51, 2.56, 2.63], "Ge": [2.69, 2.7]}, "guest_off_its_site_Å": 0.81, "largest_move_of_a_host_atom_Å": 0.64, "the_cell's_moment_μB": 2, "moment_on_the_guest_μB": 1.62, "highest_filled_orbital": {"eV": 0.69, "percent_on_the_guest": 19}, "lowest_empty_orbital": {"eV": 1.71, "percent_on_the_guest": 9}}, "-2": {"nearest_atoms_Å": {"S": [2.5, 2.51, 2.51, 2.62], "Ge": [2.54, 2.6]}, "guest_off_its_site_Å": 0.85, "largest_move_of_a_host_atom_Å": 0.67, "the_cell's_moment_μB": 1, "moment_on_the_guest_μB": 0.85, "highest_filled_orbital": {"eV": 0.9, "percent_on_the_guest": 34}, "lowest_empty_orbital": {"eV": 1.78, "percent_on_the_guest": 9}}}}, "DD-RSH-CAM": {"moments_and_shares": "Hirshfeld's and Voronoi's, in our DFT code", "nearest_atoms_of_the_replaced_atom_Å": {"S": [2.44, 2.44, 2.45]}, "by_charge": {"+2": {"nearest_atoms_Å": {"S": [2.46, 2.51, 2.51, 2.77, 2.84], "Ge": [2.94, 2.99]}, "guest_off_its_site_Å": 0.45, "largest_move_of_a_host_atom_Å": 0.45, "the_cell's_moment_μB": 1, "moment_on_the_guest_μB": 0.89, "highest_filled_orbital": {"eV": -0.26, "percent_on_the_guest": 3}, "lowest_empty_orbital": {"eV": 0.96, "percent_on_the_guest": 44}}, "+1": {"nearest_atoms_Å": {"S": [2.49, 2.51, 2.53, 2.64], "Ge": [2.93, 3.02]}, "guest_off_its_site_Å": 0.54, "largest_move_of_a_host_atom_Å": 0.46, "the_cell's_moment_μB": 2, "moment_on_the_guest_μB": 1.58, "highest_filled_orbital": {"eV": -0.17, "percent_on_the_guest": 25}, "lowest_empty_orbital": {"eV": 1.22, "percent_on_the_guest": 41}}, "0": {"nearest_atoms_Å": {"S": [2.52, 2.52, 2.56, 2.62], "Ge": [2.89, 2.89]}, "guest_off_its_site_Å": 0.77, "largest_move_of_a_host_atom_Å": 0.61, "the_cell's_moment_μB": 3, "moment_on_the_guest_μB": 2.1, "highest_filled_orbital": {"eV": 0.17, "percent_on_the_guest": 44}, "lowest_empty_orbital": {"eV": 1.6, "percent_on_the_guest": 7}}, "-1": {"nearest_atoms_Å": {"S": [2.51, 2.51, 2.56, 2.62], "Ge": [2.71, 2.72]}, "guest_off_its_site_Å": 0.8, "largest_move_of_a_host_atom_Å": 0.63, "the_cell's_moment_μB": 2, "moment_on_the_guest_μB": 1.66, "highest_filled_orbital": {"eV": 0.7, "percent_on_the_guest": 18}, "lowest_empty_orbital": {"eV": 1.67, "percent_on_the_guest": 8}}}}}, "structure": {"host": {"relaxed_in": "r²SCAN+rVV10", "relaxed_by": "our DFT code", "cell": {"a": 5.773, "b": 5.773, "c": 11.269, "alpha": 101.96, "beta": 101.63, "gamma": 101.46}, "sites": [["Ge", "2i", 0.1141, 0.2519, 0.1172], ["Ge", "2i", 0.2436, 0.6238, 0.6297], ["Ge", "2i", 0.2426, 0.8629, 0.371], ["Ge", "2i", 0.3783, 0.2491, 0.8775], ["Se", "2i", 0.299, 0.2985, 0.3499], ["S", "2i", 0.1939, 0.2135, 0.657], ["S", "2i", 0.2077, 0.6946, 0.1495], ["S", "2i", 0.2966, 0.8087, 0.8512]], "starting_structure": "an ordered model of a disordered alloy, made by putting other elements into a structure from the Materials Project or the Crystallography Open Database and relaxing it with the learned potential PET-OMat"}, "defect_in_r²SCAN+rVV10": {"supercell_vectors_Å": [[2.353, -11.303, 0.0], [-11.546, -0.059, -0.001], [-3.515, 2.827, -10.665]], "the_16_nearest_atoms_from_the_guest_by_charge_Å": {"+2": [["S", 0.15, -2.41, -0.55], ["S", 2.42, 0.49, -0.54], ["S", -0.14, 0.25, -2.54], ["S", 1.4, -1.06, 2.18], ["S", -2.77, 0.27, -0.63], ["Ge", -1.88, -0.58, 2.19], ["Ge", 0.22, 2.03, 2.2], ["S", -0.74, 3.03, -0.67], ["Ge", -2.2, -2.96, -0.37], ["S", -2.1, 1.75, 2.62], ["Ge", 2.52, 2.92, -0.37], ["Ge", -2.49, -0.05, -3.05], ["Ge", -0.38, 2.62, -3.07], ["Ge", -3.13, 2.68, -0.36], ["Ge", 0.7, -2.9, -2.94], ["Ge", 3.79, -0.51, 1.8]], "+1": [["S", 2.34, 0.46, -0.74], ["S", -0.01, -2.46, -0.63], ["S", -0.55, 0.24, -2.5], ["S", 1.2, -1.09, 2.12], ["Ge", -0.02, 2.03, 2.1], ["Ge", -2.21, -0.55, 1.95], ["S", -1.1, 2.98, -0.73], ["S", -3.55, 0.38, -0.85], ["Ge", 2.29, 2.86, -0.48], ["Ge", -2.38, -2.89, -0.45], ["S", -2.37, 1.79, 2.47], ["Ge", -0.69, 2.57, -3.1], ["Ge", 3.63, -0.64, 1.87], ["Ge", 2.71, 0.08, -3.13], ["Ge", 0.42, -2.91, -3.02], ["Ge", 1.23, -3.59, 1.88]], "0": [["S", 2.29, 0.62, -0.89], ["S", -0.07, -2.37, -0.89], ["S", 1.18, -0.98, 2.06], ["S", -0.7, 0.56, -2.47], ["Ge", -2.25, -0.33, 1.75], ["Ge", -0.13, 2.25, 1.8], ["Ge", -2.44, -2.69, -0.64], ["Ge", 2.14, 3.01, -0.62], ["S", -1.36, 3.49, -0.97], ["S", -3.7, 0.64, -1.01], ["S", -2.47, 2.0, 2.25], ["Ge", 3.58, -0.49, 1.74], ["Ge", 1.24, -3.46, 1.8], ["Ge", 2.57, 0.29, -3.29], ["Ge", 0.27, -2.61, -3.3], ["Ge", 3.31, -2.64, -0.68]], "-1": [["S", 2.26, 0.64, -0.91], ["S", -0.11, -2.35, -0.91], ["S", 1.17, -1.0, 2.04], ["S", -0.74, 0.59, -2.45], ["Ge", -0.21, 2.1, 1.69], ["Ge", -2.14, -0.22, 1.64], ["Ge", -2.47, -2.66, -0.6], ["Ge", 2.09, 3.0, -0.58], ["S", -1.43, 3.53, -0.98], ["S", -3.75, 0.68, -1.02], ["S", -2.57, 2.06, 2.18], ["Ge", 3.58, -0.51, 1.79], ["Ge", 1.23, -3.49, 1.83], ["Ge", 2.54, 0.33, -3.31], ["Ge", 0.21, -2.58, -3.32], ["Ge", 3.25, -2.6, -0.7]], "-2": [["S", 2.24, 0.72, -0.88], ["S", 1.15, -1.0, 2.0], ["S", -0.17, -2.34, -0.92], ["Ge", -0.27, 1.97, 1.6], ["Ge", -2.09, -0.09, 1.57], ["S", -0.77, 0.64, -2.45], ["Ge", -2.52, -2.6, -0.6], ["Ge", 2.02, 3.07, -0.56], ["S", -3.81, 0.72, -1.02], ["S", -2.6, 2.12, 2.2], ["Ge", 3.55, -0.49, 1.82], ["S", -1.51, 3.62, -0.98], ["Ge", 3.17, -2.53, -0.7], ["Ge", 2.46, 0.41, -3.28], ["Ge", 1.22, -3.48, 1.86], ["Ge", 0.11, -2.52, -3.34]]}}}, "notes": {"on all the methods": ["Charges from +3 to −3 were calculated, in a supercell of 64 atoms whose images lie 11.5 Å apart. There, at one mean-value k-point, away from Γ, VASP relaxed 186 defect structures with PBEsol, and then, with r²SCAN+rVV10, the best at each charge that the defect held. A relaxation stops, often at its first step in the second functional, once it is predicted to gain under 4 meV more in the first or 8 meV in the second (16 after its first step), and that gain is counted. One that runs out of steps may have up to 50 meV left. The size correction (after Kumagai and Oba) uses a static permittivity of 17 to 21 by axis. Of the structures in PBEsol, 76 began from random distortions on the reported site, at charges of +3, +2, +1, 0, −1, −2 and −3. Where PBEsol left other forms near the best there, the lowest few were relaxed in r²SCAN+rVV10 too. Last, ten in PBEsol began from the best structure of a nearby charge. That stage found no clearly lower state that is counted. Since the first supercell's size can decide between close structures, three more of them, at charges of +2 and +1, were relaxed in r²SCAN+rVV10 in a larger one too. No clearly lower state came of that. Each of three sites of Ge had its own search through the charges. The numbers here are for the site Ge4, on which the defect costs least in r²SCAN+rVV10, to within 0.05 eV, at a charge of 0. Of the four sites that Ge has, only three were calculated.", "The levels on the other sites are only for information, and are from r²SCAN+rVV10's energies in the first supercell, counted from HSE06's valence-band top. On Ge1 it costs 0.03 eV more in mid-gap, and has (+2/+1) at 0.16 eV; (+1/0) at 0.48 eV; (0/−1) at 1.21 eV; (−1/−2) at 1.48 eV. On Ge3 it costs 0.43 eV more in mid-gap, and has (+2/+1) at 0.17 eV; (+1/0) at 0.61 eV; (0/−2) at 1.42 eV.", "Only the nearest neighbours are listed, so longer bonds may be left out.", "An element's sites are numbered in the order in which the structure lists them.", "Every value leaves out spin–orbit coupling, which in r²SCAN+rVV10 hardly changes the host's gap.", "The host was relaxed with its symmetry kept. On a coarser k-mesh that both codes took, VASP's gap with the supercell's PAW files differs from our DFT code's in HSE06 by +0.005 eV (+0.3%), and in DD-RSH-CAM by +0.045 eV (+2.9%). The conduction-band bottom is set by our DFT code's gap, so depths below it from VASP's cells would change by as much against VASP's own.", "DD-RSH-CAM's share of exact exchange comes from the electronic permittivity in r²SCAN, and wasn't made self-consistent. Fitted to the screening in the random-phase approximation on r²SCAN's bands, its inverse range is 1.26 Å⁻¹.", "The search can still miss a lower structure. In 91 settled defects of a random sample, twelve further random starting structures at each charge that they held lowered the least energy at some Fermi level by over 0.1 eV in 11, in r²SCAN's first supercell. The median of those falls was 0.4 eV (17% of the gap), and the largest 1.9 eV. Counting unstable charges too, 27 of 424 states fell by over 0.1 eV. This record's values include no such further random structures.", "To scale any error here, 0.1 eV is 6.2% of this crystal's gap in HSE06. The tests and other runs of ours that the methods' notes cite mostly used earlier builds of the programs."], "on r²SCAN+rVV10": ["Aligned by the mean electrostatic potential, HSE06's valence-band top lies 0.19 eV below r²SCAN+rVV10's, and its conduction-band bottom 0.19 eV above r²SCAN+rVV10's, whose gap is 1.24 eV with the supercell's settings. Unless it is said below, a deep level stays put while those edges move, so its depth changes by that edge's shift.", "With r²SCAN+rVV10, VASP also relaxed the states that are stable or nearly so in a larger supercell, of 144 atoms whose images lie 15.3 Å apart, and corrected them likewise. That changed their energies by −0.01 eV at +3, 0.00 eV at +2, +0.02 eV at +1, −0.01 eV at 0, −0.04 eV at −1, −0.09 eV at −2 and −0.15 eV at −3. In that cell they and the perfect crystal were last relaxed with four k-points in place of one, which by itself changed their energies by up to 0.07 eV. The results include those changes, while the structures and the relaxation that follows a capture are the first cell's. Any other charge takes the change of the nearest one that was repeated. Counting from the valence-band top, the first cell alone gave (+2/+1) at 0.09 eV; (+1/0) at 0.49 eV; (0/−1) at 1.23 eV; (−1/−2) at 1.49 eV.", "At a charge of +2, with one unpaired electron and 79% of the atoms' spin on one Nb, it has 5 S at 2.48 to 2.86 Å and 2 Ge at 2.94 to 3.00 Å, where Ge had 3 S at 2.44 Å, and lies 0.5 Å off the site. At a charge of +1, with two unpaired electrons and 83% of the atoms' spin on one Nb, it has 4 S at 2.50 to 2.67 Å and 2 Ge at 2.92 to 3.00 Å, where Ge had 3 S at 2.44 Å, and lies 0.5 Å off the site. At a charge of 0, with three unpaired electrons and 79% of the atoms' spin on one Nb, it has 4 S at 2.53 to 2.62 Å and 2 Ge at 2.88 Å, where Ge had 3 S at 2.44 Å, and lies 0.8 Å off the site. At a charge of −1, with two unpaired electrons and 78% of the atoms' spin on one Nb, it has 4 S at 2.52 to 2.63 Å and 2 Ge at 2.70 Å, where Ge had 3 S at 2.44 Å, and lies 0.8 Å off the site. At a charge of −2, with one unpaired electron and 76% of the atoms' spin on one Nb, it has 4 S at 2.51 to 2.64 Å and 2 Ge at 2.55 to 2.62 Å, where Ge had 3 S at 2.44 Å, and lies 0.8 Å off the site.", "These energies put the crystal 27 meV per atom above its competing phases of other formulas, which is within the functional's error, so it is taken as level with them, which narrows the chemical potentials' range or fixes them.", "The atoms then move, by 6.4 amu^½ Å in mass-weighted distance, and give 0.43 eV to phonons. Of that relaxation, 0.06 eV is the correction for the cell's size, mostly for the ions' polarisation beyond it. The motion and its forces are only those within the cell. By the forces that set off that motion, the phonons' mean energy is 16 meV. Any error in HSE06's gap passes into these energies. This isn't the light of a transition within Nb's own d or f shells, which wasn't calculated. In our tests of an earlier version of this method in GaN, emission peaks were 0.15 to 0.9 eV too low, or 4 to 26% of its gap. In r²SCAN+rVV10 a larger supercell with four k-points makes the relaxation energy 37% lower. If the defect's level is nearly degenerate, those four can hide a real Jahn–Teller distortion, and that cell's value may itself be too low. Neither cell's value is known to be right. This capture's own is the first cell's, so it and the distance, Huang–Rhys factor, barrier and emission that go with it can't be trusted. The zero-phonon line doesn't depend on it.", "Where Nb has a partly filled d or f shell, its levels are less sure, since r²SCAN misplaces such a shell. That near the valence-band top, and at so high a charge, (+2/+1) may not lie in the gap at all, given the error of the correction for the cell's size. That near the conduction-band bottom, and at so high a charge, (−1/−2) may not lie in the gap at all, given the error of the correction for the cell's size.", "At a charge of +3 and −3, where it isn't stable, the last carriers may be the band's own, which only so small a cell holds near the defect. The level (+2/+1) lies inside r²SCAN's own valence band, and would leave the gap if it moved with that edge to HSE06's. The level (−1/−2) lies inside r²SCAN's own conduction band, and would leave the gap if it moved with that edge to HSE06's.", "The chemical potentials rest on energies at 0 K in r²SCAN+rVV10, by our DFT code, of the elements, the host and any competing phases, each relaxed within its symmetry and searched for lower magnetic states in small cells. Those phases were picked from lists of known and predicted crystals by earlier calculations and learned potentials' estimates, so one may have been missed. Unmeasured cells that seem to be only the host with a little of the guest weren't counted."], "on HSE06": ["Our DFT code then relaxed the perfect cell and eight of the defect's structures in HSE06, on the same lattice but without dispersion forces. The perfect cell's atoms moved by up to 0.02 Å, which gained 0.02 eV, and the defect's structures were given the same moves beforehand. The valence-band top and the gap of 1.64 eV are HSE06's by our DFT code for the crystal's own cell, whose atoms were relaxed likewise, but on a k-mesh and with its symmetry kept. That widened the gap by 0.02 eV.", "At each structure's end our DFT code searched for a lower electronic state, with the net spin free. The atoms were held in that search, so it can miss a state that is lower only once they have moved. For the states that count it found none more than 0.03 eV lower.", "With r²SCAN+rVV10, VASP also relaxed the states that are stable or nearly so in a larger supercell, of 144 atoms whose images lie 15.3 Å apart, and corrected them likewise. That changed their energies by −0.01 eV at +3, 0.00 eV at +2, +0.02 eV at +1, −0.01 eV at 0, −0.04 eV at −1, −0.09 eV at −2 and −0.15 eV at −3. In that cell they and the perfect crystal were last relaxed with four k-points in place of one, which by itself changed their energies by up to 0.07 eV. HSE06 wasn't run in that cell, and its energies at those charges are given the same changes. Any other charge takes the change of the nearest one that was repeated.", "Counting from the valence-band top, the study from r²SCAN+rVV10's energies, in HSE06's gap of 1.62 eV on r²SCAN's structure, has (+2/+1) at 0.10 eV; (+1/0) at 0.46 eV; (0/−1) at 1.20 eV; (−1/−2) at 1.44 eV.", "At a charge of +2, with one unpaired electron and 80% of the atoms' spin on one Nb, it has 5 S at 2.46 to 2.84 Å and 2 Ge at 2.93 to 2.98 Å, where Ge had 3 S at 2.43 Å, and lies 0.5 Å off the site. At a charge of +1, with two unpaired electrons and 77% of the atoms' spin on one Nb, it has 4 S at 2.49 to 2.64 Å and 2 Ge at 2.92 to 3.01 Å, where Ge had 3 S at 2.43 Å, and lies 0.6 Å off the site. At a charge of 0, with three unpaired electrons and 69% of the atoms' spin on one Nb, it has 4 S at 2.52 to 2.63 Å and 2 Ge at 2.88 Å, where Ge had 3 S at 2.43 Å, and lies 0.8 Å off the site. At a charge of −1, with two unpaired electrons and 75% of the atoms' spin on one Nb, it has 4 S at 2.51 to 2.63 Å and 2 Ge at 2.69 Å, where Ge had 3 S at 2.43 Å, and lies 0.8 Å off the site. At a charge of −2, with one unpaired electron and 71% of the atoms' spin on one Nb, it has 4 S at 2.50 to 2.62 Å and 2 Ge at 2.54 to 2.60 Å, where Ge had 3 S at 2.43 Å, and lies 0.8 Å off the site.", "The defect's own relaxation in HSE06 gained 0.05 eV at +3, 0.03 eV at +2, 0.02 eV at +1, 0.02 eV at 0, 0.03 eV at −1, 0.03 eV at −2 and 0.03 eV at −3.", "The atoms then move, by 5.9 amu^½ Å in mass-weighted distance, and give 0.44 eV to phonons. Of that relaxation, 0.06 eV is the correction for the cell's size, mostly for the ions' polarisation beyond it. The motion and its forces are only those within the cell. By the forces that set off that motion, the phonons' mean energy is 19 meV. Any error in HSE06's gap passes into these energies. This isn't the light of a transition within Nb's own d or f shells, which wasn't calculated. This hybrid's light, as it's calculated here, wasn't checked against measurement. In r²SCAN+rVV10 a larger supercell with four k-points makes the relaxation energy 37% lower. If the defect's level is nearly degenerate, those four can hide a real Jahn–Teller distortion, and that cell's value may itself be too low. Neither cell's value is known to be right. This capture's own is the first cell's, so it and the distance, Huang–Rhys factor, barrier and emission that go with it can't be trusted. The zero-phonon line doesn't depend on it.", "Where Nb has a partly filled d or f shell, its levels are less sure, since its starting structures and spins come from semilocal functionals, and a hybrid too can misplace such a shell. That near the valence-band top, and at so high a charge, (+2/+1) may not lie in the gap at all, given the error of the correction for the cell's size. That near the conduction-band bottom, and at so high a charge, (−1/−2) may not lie in the gap at all, given the error of the correction for the cell's size."], "on DD-RSH-CAM": ["Our DFT code then relaxed the perfect cell and eight of the defect's structures in DD-RSH-CAM, on the same lattice but without dispersion forces. The perfect cell's atoms moved by up to 0.01 Å, which gained 0.01 eV, and the defect's structures were given the same moves beforehand. The valence-band top and the gap of 1.57 eV are DD-RSH-CAM's by our DFT code for the crystal's own cell, whose atoms were relaxed likewise, but on a k-mesh and with its symmetry kept. That widened the gap by 0.01 eV. DD-RSH-CAM's share of exact exchange falls from 100% at short range to 9% at long range, which is the inverse of the crystal's electronic permittivity, and is half way between at 0.4 Å.", "At each structure's end our DFT code searched for a lower electronic state, with the net spin free. The atoms were held in that search, so it can miss a state that is lower only once they have moved. For the states that count it found none more than 0.03 eV lower.", "With r²SCAN+rVV10, VASP also relaxed the states that are stable or nearly so in a larger supercell, of 144 atoms whose images lie 15.3 Å apart, and corrected them likewise. That changed their energies by −0.01 eV at +3, 0.00 eV at +2, +0.02 eV at +1, −0.01 eV at 0, −0.04 eV at −1, −0.09 eV at −2 and −0.15 eV at −3. In that cell they and the perfect crystal were last relaxed with four k-points in place of one, which by itself changed their energies by up to 0.07 eV. DD-RSH-CAM wasn't run in that cell, and its energies at those charges are given the same changes. Any other charge takes the change of the nearest one that was repeated.", "As the Fermi level rises through the gap, the defect's charge goes from +2 to +1, then 0, then −1. (+2/+1) lies 0.03 eV above the valence-band top and 1.54 eV below the conduction-band bottom. (+1/0) lies 0.47 eV above the valence-band top and 1.10 eV below the conduction-band bottom. (0/−1) lies 1.32 eV above the valence-band top and 0.25 eV below the conduction-band bottom.", "Counting from the valence-band top, the study from r²SCAN+rVV10's energies, in HSE06's gap of 1.6 eV, has (+2/+1) at 0.10 eV; (+1/0) at 0.46 eV; (0/−1) at 1.20 eV; (−1/−2) at 1.44 eV.", "At a charge of +2, with one unpaired electron and 80% of the atoms' spin on one Nb, it has 5 S at 2.46 to 2.84 Å and 2 Ge at 2.94 to 2.99 Å, where Ge had 3 S at 2.44 Å, and lies 0.4 Å off the site. At a charge of +1, with two unpaired electrons and 78% of the atoms' spin on one Nb, it has 4 S at 2.49 to 2.64 Å and 2 Ge at 2.93 to 3.02 Å, where Ge had 3 S at 2.44 Å, and lies 0.5 Å off the site. At a charge of 0, with three unpaired electrons and 69% of the atoms' spin on one Nb, it has 4 S at 2.52 to 2.62 Å and 2 Ge at 2.89 Å, where Ge had 3 S at 2.44 Å, and lies 0.8 Å off the site. At a charge of −1, with two unpaired electrons and 75% of the atoms' spin on one Nb, it has 4 S at 2.51 to 2.62 Å and 2 Ge at 2.72 Å, where Ge had 3 S at 2.44 Å, and lies 0.8 Å off the site.", "The defect's own relaxation in DD-RSH-CAM gained 0.05 eV at +3, 0.02 eV at +2, 0.02 eV at +1, 0.03 eV at 0, 0.03 eV at −1, 0.02 eV at −2 and 0.02 eV at −3.", "At a charge of +1 the defect can capture an electron from the conduction-band bottom, which frees 1.10 eV. The atoms then move, by 5.9 amu^½ Å in mass-weighted distance, and give 0.42 eV to phonons. Of that relaxation, 0.06 eV is the correction for the cell's size, mostly for the ions' polarisation beyond it. The motion and its forces are only those within the cell. By the forces that set off that motion, the phonons' mean energy is 19 meV. Any error in DD-RSH-CAM's gap passes into these energies. This isn't the light of a transition within Nb's own d or f shells, which wasn't calculated. This hybrid's light, as it's calculated here, wasn't checked against measurement. In r²SCAN+rVV10 a larger supercell with four k-points makes the relaxation energy 37% lower. If the defect's level is nearly degenerate, those four can hide a real Jahn–Teller distortion, and that cell's value may itself be too low. Neither cell's value is known to be right. This capture's own is the first cell's, so it and the distance, Huang–Rhys factor, barrier and emission that go with it can't be trusted. The zero-phonon line doesn't depend on it.", "Where Nb has a partly filled d or f shell, its levels are less sure, since its starting structures and spins come from semilocal functionals, and a hybrid too can misplace such a shell. That near the valence-band top, and at so high a charge, (+2/+1) may not lie in the gap at all, given the error of the correction for the cell's size."]}, "run_times": ["HSE06 single point, with a search for lower states, in our DFT code, 2 runs (64 atoms): 176 to 489 s each on 8 vCPUs (AMD EPYC, Intel Xeon).", "HSE06 relaxation, with a search for lower states, in our DFT code, 9 runs (64 atoms): 109 to 1,457 s each on 8 vCPUs (AMD EPYC, Intel Xeon).", "HSE06 band edges of the host in our DFT code, 2 runs (16 atoms): 18 to 26 s each on 16 vCPUs (AMD EPYC).", "HSE06 relaxation of the host's own cell in our DFT code (16 atoms): 64 s on 8 vCPUs (Intel Xeon).", "DD-RSH-CAM single point, with a search for lower states, in our DFT code, 2 runs (64 atoms): 337 to 384 s each on 8 vCPUs (AMD EPYC).", "DD-RSH-CAM relaxation, with a search for lower states, in our DFT code, 9 runs (64 atoms): 144 to 2,074 s each on 8 vCPUs (AMD EPYC, Intel Xeon).", "DD-RSH-CAM band edges of the host in our DFT code, 2 runs (16 atoms): 22 to 32 s each on 16 vCPUs (AMD EPYC).", "DD-RSH-CAM relaxation of the host's own cell in our DFT code (16 atoms): 215 s on 8 vCPUs (Intel Xeon).", "HSE06 single point of a reference in our DFT code, 2 runs (1 to 2 atoms): 16 to 20 s each on 8 vCPUs (AMD EPYC).", "r²SCAN+rVV10 single point, with a search for lower states, in our DFT code, 6 runs (64 atoms): 68 to 271 s each on 8 vCPUs (AMD EPYC, Intel Xeon).", "r²SCAN+rVV10 single point of a reference in our DFT code, 2 runs (1 to 2 atoms): 3 s each on 8 vCPUs (AMD EPYC)."]}